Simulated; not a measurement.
{"formula": "HfPdZnAl", "space_group": "F-43m", "property": "Bader charges", "method": {"name": "r²SCAN, with Bader's analysis of the density", "program": "our DFT code", "known_error": "In our tests on over 100 crystals, our DFT code's and VASP's mean charges of an element differed by 0.01 e in the median, and by about 0.3 e at most, in perchlorates, where our DFT code's match a calculation with all the electrons."}, "notes": ["A Bader charge is not an oxidation state: in a salt it's usually smaller, and in an alloy it also counts how the atoms share the space.", "Our own script averages the atoms' charges, and gives any maximum of the density on a bond between two like atoms of a non-metal or metalloid to those atoms.", "Electrons between the atoms, as in an electride, count as an atom's unless the density has a maximum there.", "The values leave out spin–orbit coupling."], "values": {"mean_charges_e": {"Hf": 1.54, "Pd": -1.86, "Zn": -0.72, "Al": 1.04}, "mean_basin_volumes_Å3": {"Hf": 13.8, "Pd": 22.8, "Zn": 16.8, "Al": 10.9}}, "structure": {"cell": {"a": 6.363}, "sites": [["Hf", "4a", 0, 0, 0], ["Pd", "4c", 0.25, 0.25, 0.25], ["Zn", "4d", 0.75, 0.75, 0.75], ["Al", "4b", 0.5, 0.5, 0.5]], "relaxed_in": "r²SCAN", "starting_structure": "a calculated one from the Alexandria database"}, "ground_state": {"method": "r²SCAN", "program": "our DFT code", "energy_above_hull_meV_per_atom": 79, "magnetic_order": "none"}, "run_times": {"this_property": ["Our DFT code, r²SCAN single point with Bader charges (4 atoms, 15×15×15 k-mesh): 21 s on 4 vCPUs (Intel Xeon)."]}}